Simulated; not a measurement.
{"formula": "KI", "space_group": "Fm-3m", "property": "sound speeds, the Debye temperature, and rough estimates of the thermal conductivity", "method": {"name": "Christoffel's equation for sound, starting from the crystal as relaxed in PBEsol", "program": "dft", "run_in": "PBEsol", "by_quantity": ["Debye temperature, longitudinal speed of sound, transverse speed of sound: PBEsol, from the elastic constants"], "in_general": "The elastic constants, from strained cells in the ground state's own method, give the speeds and the Debye temperature. Cahill's model gives the conductivity of a glass, and Slack's formula a rough one for the crystal, with no scattering calculated and the anharmonicity guessed from Poisson's ratio. In our test on 51 measured crystals, with r²SCAN's elastic constants, Slack's was typically off by a factor of 2.6, either way. The ground state's own program gives the stresses. Our own scripts fit the elastic constants to them, and apply the published formulas."}, "values": {"longitudinal_sound_speed_of_a_polycrystal_in_km/s": 2.52, "shear_sound_speed_of_a_polycrystal_in_km/s": 1.38, "Debye_mean_of_the_sound_speeds_in_km/s": 1.47, "highest_sound_speed_in_any_direction_in_km/s": 3.04, "lowest_sound_speed_in_any_direction_in_km/s": 1.04, "acoustic_impedance_of_a_polycrystal_in_MRayl": 8.1, "Debye_temperature_from_the_elastic_constants_in_K": 125, "least_lattice_thermal_conductivity_at_300_K_by_Cahill's_model_in_W/(m_K)": 0.24, "lattice_thermal_conductivity_at_300_K_by_Slack's_formula_in_W/(m_K)": 1.3}, "structure": {"cell": {"a": 7.007}, "sites": [["K", "4a", 0, 0, 0], ["I", "4b", 0.5, 0.5, 0.5]], "relaxed_in": "PBEsol", "starting_structure": "a measured one from the Crystallography Open Database"}, "notes_on_the_results": {"notes": ["Sound, from the elastic constants by the DFT code's PBEsol: in a polycrystal 2.52 km/s lengthwise and 1.38 in shear, from a bulk modulus of 12.2 GPa, a shear modulus of 6.1 GPa and a density of 3.20 g/cm³. Its acoustic impedance is 8.1 MRayl.", "The three waves' speeds in km/s are 3.04, 1.04 and 1.04 along a. Over all directions they range from 1.04 to 3.04.", "Debye temperature: 125 K, from a mean speed of 1.47 km/s, which is over the single crystal's directions and weights the slowest waves most.", "Cahill's model gives 0.24 W/(m K) at 300 K for the conductivity that its lattice would have as a glass, which is roughly the least that it could have.", "Slack's formula gives 1.3 W/(m K) at 300 K, for 2 atoms in the primitive cell and a Grüneisen parameter of 1.68, which is only guessed from Poisson's ratio, 0.28. No scattering of phonons was calculated."]}, "run_times": {"this_calculation": ["PBEsol relaxation in a fixed cell for the elastic constants, 2 runs (2 atoms, 6×6×6 k-mesh, 1 step): 1 to 2 s each on 4 vCPUs (Intel Xeon)."]}}